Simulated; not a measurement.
{"formula": "AsTeSe", "space_group": "C2/m", "property": "Seebeck coefficient against doping and temperature", "of": {"carriers": "electrons"}, "method": {"name": "Boltzmann equation at a constant relaxation time, on r²SCAN's bands with spin–orbit coupling and without rVV10", "program": "The DFT code and BoltzTraP2 26.3.1", "known_error": "In our tests on 18 doped crystals with gaps under 1 eV in r²SCAN, it missed 76 measured coefficients by 24 μV/K in the median, and nine in ten by under 100."}, "notes": ["BoltzTraP2 interpolated the bands from 612 k-points that symmetry leaves distinct, and misses further points near the edges by about 4 meV.", "The undoped values hang on the gap, and the coefficient above all on the assumption that electrons and holes have the same relaxation time. At 300 K they hold only for a perfect crystal, since a real one's defects can outnumber so few carriers.", "Each mass is that of one parabolic band with as many electrons and the same conductivity or Seebeck coefficient. Those are of the electrons alone, and count the undoped crystal's own among them.", "The values without an axis are for grains of all orientations side by side. In so low a symmetry the axes are the conductivity's principal ones, which are found anew at each doping and temperature.", "While one sign of carrier conducts, the coefficient depends on how the relaxation time changes with energy, and not on its length. The second set of values has scattering in proportion to the density of states, which in doped crystals missed measurements by more, nearly always falling short, and sometimes had the wrong sign.", "Doping only moves the Fermi level in the static crystal's bands, which is crude at 10²¹ per cm³. Phonon drag and polarons are left out, and whether the crystal can be so doped or so heated isn't calculated.", "The remaining notes are on the crystal's structure and ground state.", "The ground state's two gaps alone don't show whether spin–orbit coupling has inverted the bands.", "With spin–orbit coupling a gap in r²SCAN+rVV10 is usually too narrow, unless the bands are inverted, so it needn't be nearer the real one than the gap without."], "caution": "Some of these results are doubtful; see the notes after them.", "values": {"net_doping_per_cm3": [1e+18, 1e+19, 1e+20, 1e+21], "seebeck_coefficient_microvolt_per_K": {"300 K": [-359, -216, -132, -51], "600 K": [24, -292, -225, -97], "900 K": [66, -30, -262, -131]}, "seebeck_coefficient_with_scattering_by_density_of_states_microvolt_per_K": {"300 K": [-213, -78, -37, -24], "600 K": [128, -49, -80, -47], "900 K": [104, 82, -79, -67]}, "seebeck_coefficient_by_axis_microvolt_per_K": {"best conducting": {"300 K": [-401, -238, -123, -34], "600 K": [155, -349, -204, -69], "900 K": [167, 83, -250, -100]}, "second": {"300 K": [-306, -171, -137, -64], "600 K": [-124, -221, -242, -115], "900 K": [100, -129, -263, -148]}, "third": {"300 K": [-355, -237, -158, -65], "600 K": [3, -254, -264, -118], "900 K": [-162, -75, -284, -154]}}, "conductivity_over_relaxation_time_1e18_per_ohm_m_s": {"300 K": [0.088, 0.75, 6.2, 55], "600 K": [0.46, 0.76, 6.1, 54], "900 K": [2.3, 2.3, 6.1, 52]}, "conductivity_over_relaxation_time_by_axis_1e18_per_ohm_m_s": {"best conducting": {"300 K": [0.13, 1.2, 11, 72], "600 K": [0.58, 1.2, 10, 67], "900 K": [3.0, 2.7, 8.6, 60]}, "second": {"300 K": [0.1, 0.73, 4.3, 52], "600 K": [0.46, 0.69, 4.8, 53], "900 K": [2.3, 2.3, 5.5, 53]}, "third": {"300 K": [0.035, 0.3, 2.9, 41], "600 K": [0.35, 0.43, 3.5, 42], "900 K": [1.7, 1.8, 4.1, 43]}}, "undoped_seebeck_coefficient_microvolt_per_K": {"300 K": 122, "600 K": 91, "900 K": 77}, "undoped_seebeck_coefficient_with_scattering_by_density_of_states_microvolt_per_K": {"300 K": 236, "600 K": 142, "900 K": 105}, "undoped_seebeck_coefficient_by_axis_microvolt_per_K": {"best conducting": {"300 K": 209, "600 K": 205, "900 K": 175}, "second": {"300 K": 144, "600 K": 94, "900 K": 116}, "third": {"300 K": -109, "600 K": -118, "900 K": -163}}, "undoped_conductivity_over_relaxation_time_1e18_per_ohm_m_s": {"300 K": 0.021, "600 K": 0.48, "900 K": 2.3}, "undoped_conductivity_over_relaxation_time_by_axis_1e18_per_ohm_m_s": {"best conducting": {"300 K": 0.031, "600 K": 0.63, "900 K": 3.1}, "second": {"300 K": 0.018, "600 K": 0.46, "900 K": 2.3}, "third": {"300 K": 0.013, "600 K": 0.35, "900 K": 1.6}}, "undoped_carriers_of_each_sign_per_cm3": {"300 K": 7.9e+16, "600 K": 2.6e+18, "900 K": 1.5e+19}, "fermi_level_above_the_conduction_band_bottom_eV": {"300 K": [-0.03, 0.03, 0.14, 0.32], "600 K": [-0.11, -0.04, 0.1, 0.31], "900 K": [-0.12, -0.1, 0.04, 0.29]}, "conductivity_mass_in_electron_masses": {"300 K": [0.33, 0.38, 0.45, 0.51], "600 K": [0.43, 0.44, 0.46, 0.52], "900 K": [0.48, 0.48, 0.49, 0.54]}, "seebeck_mass_in_electron_masses": {"300 K": [0.39, 0.51, 1.1, 1.7], "600 K": [0.98, 1.0, 1.3, 1.7], "900 K": [1.4, 1.4, 1.5, 1.7]}, "highest_power_factor_over_relaxation_time_1e10_W_per_m_K2_s": {"300 K": 16, "600 K": 51, "900 K": 90}, "doping_at_that_power_factor_per_cm3": {"300 K": 4e+20, "600 K": 8e+20, "900 K": 1e+21}, "seebeck_coefficient_at_that_power_factor_microvolt_per_K": {"300 K": -80, "600 K": -108, "900 K": -134}, "with_a_coefficient_of_at_least_100_microvolt_per_K": {"highest_power_factor_over_relaxation_time_1e10_W_per_m_K2_s": {"300 K": 15}, "doping_at_that_power_factor_per_cm3": {"300 K": 2e+20}, "seebeck_coefficient_at_that_power_factor_microvolt_per_K": {"300 K": -100}}, "gap_of_these_bands_eV": 0.18}, "structure": {"cell": {"a": 11.079, "b": 3.993, "c": 7.98, "beta": 106.28}, "sites": [["As", "4i", 0.1272, 0, 0.3415], ["Te", "4i", 0.373, 0, 0.9167], ["Se", "4i", 0.3496, 0, 0.4028]], "relaxed_in": "r²SCAN+rVV10", "starting_structure": "a calculated one from the Alexandria database"}, "ground_state": {"method": "r²SCAN+rVV10", "program": "dft", "energy_above_hull_meV_per_atom": 38, "magnetic_order": "none"}, "notes_on_the_results": {"notes": ["The undoped crystal's own electrons and holes change the coefficient by 10 μV/K or more up to 10¹⁸ per cm³ at 300 K, up to 10¹⁹ at 600 K and up to 10²⁰ at 900 K, and the second set's often at heavier doping and lower temperature too. Those values, of which some even have their sign reversed, hang on the gap, and on giving electrons and holes the same relaxation time. r²SCAN usually makes a gap too narrow. HSE06 gives these bands a gap of 0.43 eV.", "The bands have a gap of 0.18 eV, against a gap of 0.35 eV without spin–orbit coupling.", "Within 0.3 eV of their bottom, the conduction bands have minima at the zone-boundary point k = (1, 0, −0.5) (one valley), at a point near k = (0.56, 0, −0.6) (2 valleys, 0.20 eV higher) and at a point near k = (0.01, 0.49, −0.5) (2 valleys, 0.21 eV higher). Here k is in the reciprocal axes of the conventional cell. Valleys with a barrier of under 15 meV between them count as one.", "The highest power factor is sought among the dopings of 10¹⁷ to 10²¹ per cm³ that give the coefficient the carriers' own sign, and leave the Fermi level within 0.5 eV of the gap. At 300 K its coefficient is under 100 μV/K in size, so the carriers' own conduction of heat would leave a poor thermoelectric.", "The remaining notes are on the crystal's structure and ground state.", "In r²SCAN+rVV10, a gap as narrow as this crystal's is often half the real one, or less."]}, "run_times": {"this_property": ["r²SCAN single point, 2 runs (6 atoms): 4 s (60 k-points) and 37 s (240 k-points) on 4 vCPUs.", "r²SCAN single point with band energies, 3 runs (6 atoms, 144 k-points): from 5 s (bands at 33 k-points) to 17 s (bands at 20 k-points) on 4 vCPUs, summing to 36 s.", "r²SCAN+SOC single point with band energies, 4 runs (6 atoms, 120 k-points): from 11 s (bands at 19 k-points) to 37 s (bands at 290 k-points) on 16 vCPUs (AMD EPYC), summing to 98 s.", "BoltzTraP2, band interpolation and Boltzmann transport (6 atoms, 6 bands, 612 irreducible k-points): 29 s on 4 vCPUs (AMD EPYC).", "BoltzTraP2, band interpolation and search for valleys (6 atoms, 6 bands, 612 irreducible k-points): 25 s on 4 vCPUs (AMD EPYC).", "Together these used 35 vCPU-minutes."]}}